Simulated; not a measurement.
{"material": "amorphous Si₁O₀.₈N₀.₈ on Si₃Ge", "family": "amorphous insulators on silicon, germanium and other cubic channels", "design": {"channel": "Si3Ge", "host": "Si", "guest": null, "share": 0.2, "nitrogen": 0.5}, "what": "one periodic stack of amorphous Si₁O₀.₈N₀.₈ and Si₃Ge(001), with two interfaces", "formula": "Ge24N50O51Si119", "method": "A stack is periodic, with two abrupt interfaces on Si₃Ge(001), and has no native oxide, interlayer, hydrogen or fixed charge. The insulator has just enough extra anions to take the electrons of the faces' cut bonds. The channel is an unstrained, ordered cell of eight atoms, and not a random alloy. The insulator was melted and quenched between the faces by the learned potential PET-MAD, with every mass set to 25 u, under restraints that keep the channel whole, its back bonds free of anions, the anions apart and the film unpolarised. Then r²SCAN relaxed it for up to about eight steps at one k-point, with the channel's inner planes held, and lined up the two sides by the potentials at their atoms. The insulator's edges are medians over 5 cells of the glass alone, which PET-MAD quenched and r²SCAN relaxed. They are from PBE0 with 1/ε∞ of exact exchange, in one snapshot of PET-MAD's zero-point and 300 K vibrations. The channel's edges are HSE06's at r²SCAN's lattice, with the valence edge raised as spin–orbit coupling raises r²SCAN's. The code is our DFT code, but for the channel's lattice and spin–orbit shift and the glass's ε∞, which are VASP's.", "check_against_measurements": {"summary": "This method failed its check, against internal photoemission from one group on 12 channels and photoemission from seven groups on silicon. Between channels, a change in the insulator's conduction edge over the channel's valence edge was 0.68 eV off (root mean square), where 0.5 was allowed and predicting no change gives 0.70. A change of insulator was 0.69 eV off for electrons, against 0.64, and 0.87 for holes, against 0.92. Without silica, both were about twice as far off as predicting no change. Against internal photoemission, the conduction edges of insulators other than silica lay 0.5 eV too low on silicon, on average, and 0.5 eV too high on germanium. Barriers for holes were 0.7 eV too high on average, and Al₂O₃'s and HfO₂'s on silicon 0.9 to 2.3 eV too high. Nine of the alloy channels weren't compared, SiGe among them. The channel's gap, which the barrier for electrons subtracts, is unchecked, as are the density, the permittivity and the bonds.", "properties": {}}, "caveats": ["The potential feels no long-range field, and it sets where the ions near the interface end up, and so the interface's dipole. Melting eight pairs again in r²SCAN moved their mean barriers by up to 0.7 eV, and the standard errors leave that out.", "A stack has a gap if r²SCAN gives it over 0.3 eV at its one k-point. The others are averaged in, and the mean is unsound if they are the majority.", "By our own rule, a cell is partly crystallised if its cations' strongest Bragg peak is over half a perfect crystal's. Glassy ones have 0.15 to 0.4 of it, and some lie between.", "The hybrid's gaps of these glasses can miss those of real films by about 2 eV either way. Silica's is 9.9 eV against a measured 8.9 (Afanas'ev and Stesmans, 2000)."], "against_photoemission": "This very pair wasn't compared. In the check's SiO₂ on Si, the insulator's conduction edge over the channel's valence edge is 0.11 eV below the median of 3 series of measurements (whose values span 0.2 eV), and the barrier for holes is 1.13 eV above the median of 5 series of measurements (whose values span 0.5 eV). Nitrogen moves the valence edge, and this design may miss by another amount.", "this_stack": {"electron_barrier_ev": null, "hole_barrier_ev": null, "r2scan_gap_at_one_k_point_ev": 0.046}, "mean_of_all_stacks": {"electron_barrier_ev": null, "hole_barrier_ev": null, "percent_with_a_gap": 20.0}, "partly_crystallised": false, "strongest_bragg_peak_of_the_cations": 0.188, "mean_atom_of_the_channel_faces": {"bonds_to_insulator_anions": 1.875, "bonds_to_insulator_cations": 0.312, "bonds_along_the_face": 0.125, "share_with_under_four_bonds": 0.062}, "largest_force_left_ev_angstrom": 0.927, "quench_ps": 13.8, "structure_from_learned_potential": {"lattice_angstrom": [[10.99, 0.0, 0.0], [0.0, 10.99, 0.0], [0.0, 0.0, 31.791]], "sites_fractional": [["Si", 0.0044, 0.9975, 0.4272], ["Si", 0.2196, 0.1909, 0.4313], ["Si", 0.0034, 0.4878, 0.4347], ["Si", 0.2742, 0.7675, 0.427], ["Si", 0.4776, 0.9661, 0.4342], ["Si", 0.7917, 0.2857, 0.4371], ["Si", 0.4362, 0.5148, 0.4489], ["Si", 0.8059, 0.7855, 0.4373], ["Ge", 0.1265, 0.3587, 0.3908], ["Si", 0.3805, 0.1129, 0.3892], ["Ge", 0.1284, 0.8718, 0.3845], ["Si", 0.383, 0.6184, 0.3865], ["Ge", 0.6281, 0.3761, 0.3944], ["Si", 0.8776, 0.1336, 0.3891], ["Ge", 0.6388, 0.8718, 0.3935], ["Si", 0.8943, 0.6328, 0.3917], ["Si", 0.9996, 0.2493, 0.3443], ["Ge", 0.254, 0.0017, 0.3434], ["Si", 0.0023, 0.749, 0.3436], ["Ge", 0.2485, 0.4953, 0.3465], ["Si", 0.5011, 0.2501, 0.3483], ["Ge", 0.7496, 0.0047, 0.3467], ["Si", 0.5082, 0.7506, 0.3472], ["Ge", 0.7548, 0.5075, 0.349], ["Si", 0.1236, 0.1264, 0.3025], ["Si", 0.3764, 0.3736, 0.3025], ["Si", 0.1236, 0.6264, 0.3025], ["Si", 0.3764, 0.8736, 0.3025], ["Si", 0.6236, 0.1264, 0.3025], ["Si", 0.8764, 0.3736, 0.3025], ["Si", 0.6236, 0.6264, 0.3025], ["Si", 0.8764, 0.8736, 0.3025], ["Si", 0.9986, 0.0014, 0.2602], ["Si", 0.2514, 0.2486, 0.2602], ["Si", 0.9986, 0.5014, 0.2602], ["Si", 0.2514, 0.7486, 0.2602], ["Si", 0.4986, 0.0014, 0.2602], ["Si", 0.7514, 0.2486, 0.2602], ["Si", 0.4986, 0.5014, 0.2602], ["Si", 0.7514, 0.7486, 0.2602], ["Ge", 0.1236, 0.3736, 0.217], ["Si", 0.3764, 0.1264, 0.217], ["Ge", 0.1236, 0.8736, 0.217], ["Si", 0.3764, 0.6264, 0.217], ["Ge", 0.6236, 0.3736, 0.217], ["Si", 0.8764, 0.1264, 0.217], ["Ge", 0.6236, 0.8736, 0.217], ["Si", 0.8764, 0.6264, 0.217], ["Si", 0.9986, 0.2486, 0.1728], ["Ge", 0.2514, 0.0014, 0.1728], ["Si", 0.9986, 0.7486, 0.1728], ["Ge", 0.2514, 0.5014, 0.1728], ["Si", 0.4986, 0.2486, 0.1728], ["Ge", 0.7514, 0.0014, 0.1728], ["Si", 0.4986, 0.7486, 0.1728], ["Ge", 0.7514, 0.5014, 0.1728], ["Si", 0.1236, 0.1264, 0.1296], ["Si", 0.3764, 0.3736, 0.1296], ["Si", 0.1236, 0.6264, 0.1296], ["Si", 0.3764, 0.8736, 0.1296], ["Si", 0.6236, 0.1264, 0.1296], ["Si", 0.8764, 0.3736, 0.1296], ["Si", 0.6236, 0.6264, 0.1296], ["Si", 0.8764, 0.8736, 0.1296], ["Si", 0.0016, 0.0008, 0.0889], ["Si", 0.2488, 0.2525, 0.0859], ["Si", 0.9994, 0.5004, 0.0864], ["Si", 0.2495, 0.7532, 0.0865], ["Si", 0.5012, 0.0001, 0.0836], ["Si", 0.7578, 0.241, 0.0851], ["Si", 0.5055, 0.4914, 0.0876], ["Si", 0.7526, 0.7539, 0.0862], ["Ge", 0.1195, 0.3748, 0.0404], ["Si", 0.377, 0.1337, 0.0422], ["Ge", 0.1247, 0.885, 0.0426], ["Si", 0.3758, 0.6195, 0.049], ["Ge", 0.6401, 0.3718, 0.0406], ["Si", 0.8814, 0.1097, 0.0426], ["Ge", 0.6289, 0.8711, 0.0373], ["Si", 0.8856, 0.6357, 0.0441], ["Si", 0.0038, 0.2317, 0.9984], ["Ge", 0.2323, 0.0335, 0.9941], ["Si", 0.0063, 0.7642, 0.9963], ["Ge", 0.2699, 0.4953, 0.9977], ["Si", 0.4866, 0.2746, 0.9994], ["Ge", 0.7866, 0.9681, 0.9861], ["Si", 0.5191, 0.7017, 0.0038], ["Ge", 0.7186, 0.5514, 0.0021], ["O", 0.2002, 0.0849, 0.5353], ["O", 0.6512, 0.4505, 0.6037], ["N", 0.1594, 0.5398, 0.6962], ["O", 0.4895, 0.2331, 0.9483], ["Si", 0.3309, 0.1121, 0.7236], ["Si", 0.8867, 0.3243, 0.5064], ["O", 0.475, 0.5763, 0.6483], ["N", 0.0181, 0.9938, 0.8169], ["O", 0.0232, 0.2637, 0.5129], ["N", 0.4337, 0.179, 0.6873], ["N", 0.8903, 0.399, 0.4579], ["O", 0.4525, 0.7801, 0.6075], ["Si", 0.2096, 0.6031, 0.7382], ["Si", 0.5481, 0.6458, 0.8374], ["N", 0.4021, 0.4012, 0.9845], ["O", 0.51, 0.6241, 0.4718], ["Si", 0.1492, 0.4274, 0.6643], ["O", 0.6622, 0.7596, 0.9425], ["O", 0.0625, 0.8241, 0.5219], ["N", 0.8316, 0.2714, 0.6451], ["N", 0.7513, 0.7061, 0.4759], ["O", 0.9941, 0.223, 0.5973], ["Si", 0.469, 0.5138, 0.7655], ["N", 0.154, 0.1414, 0.8729], ["Si", 0.1294, 0.5587, 0.5834], ["O", 0.1361, 0.7261, 0.9738], ["N", 0.8139, 0.3214, 0.894], ["N", 0.9066, 0.2925, 0.9628], ["N", 0.3327, 0.1624, 0.6001], ["Si", 0.6144, 0.7276, 0.7229], ["N", 0.4595, 0.5201, 0.8191], ["N", 0.2476, 0.5485, 0.9402], ["O", 0.6729, 0.9086, 0.5992], ["O", 0.972, 0.0404, 0.5203], ["O", 0.2251, 0.9321, 0.6002], ["Si", 0.1698, 0.7368, 0.5394], ["Si", 0.4354, 0.7212, 0.6546], ["N", 0.9698, 0.9314, 0.7283], ["N", 0.2012, 0.4599, 0.8529], ["O", 0.6925, 0.6449, 0.8249], ["O", 0.9352, 0.1002, 0.8976], ["O", 0.6708, 0.8409, 0.749], ["Si", 0.6279, 0.6601, 0.4999], ["Si", 0.2866, 0.1375, 0.8469], ["Si", 0.3588, 0.4251, 0.8475], ["N", 0.4256, 0.7292, 0.9607], ["O", 0.7443, 0.2955, 0.8086], ["Si", 0.8423, 0.1871, 0.9254], ["N", 0.7521, 0.0894, 0.9519], ["O", 0.4206, 0.9706, 0.5523], ["O", 0.4187, 0.1106, 0.7657], ["O", 0.9536, 0.224, 0.8298], ["O", 0.7708, 0.8657, 0.8231], ["Si", 0.7965, 0.6449, 0.6497], ["N", 0.7922, 0.0643, 0.7731], ["N", 0.8111, 0.8865, 0.5426], ["O", 0.5784, 0.9901, 0.8115], ["O", 0.2495, 0.318, 0.6633], ["N", 0.6198, 0.3806, 0.6819], ["Si", 0.5462, 0.4468, 0.6391], ["Si", 0.3743, 0.2538, 0.7751], ["N", 0.4914, 0.8933, 0.8955], ["O", 0.2869, 0.2325, 0.4744], ["Si", 0.7187, 0.0088, 0.5622], ["O", 0.7783, 0.138, 0.5751], ["Si", 0.9637, 0.8085, 0.6951], ["N", 0.1457, 0.7099, 0.5927], ["O", 0.1966, 0.692, 0.4633], ["O", 0.0804, 0.3698, 0.7716], ["Si", 0.9465, 0.0286, 0.7729], ["Si", 0.7153, 0.7878, 0.5706], ["N", 0.8429, 0.3148, 0.7308], ["Si", 0.4864, 0.9144, 0.8416], ["N", 0.29, 0.0422, 0.9374], ["N", 0.4537, 0.3409, 0.6181], ["O", 0.6919, 0.6779, 0.6831], ["N", 0.9133, 0.8947, 0.4565], ["N", 0.2414, 0.3085, 0.9243], ["N", 0.1067, 0.0962, 0.4537], ["O", 0.4992, 0.7792, 0.696], ["O", 0.7826, 0.2286, 0.4858], ["Si", 0.3917, 0.342, 0.9346], ["N", 0.1088, 0.14, 0.9728], ["Si", 0.3761, 0.336, 0.4947], ["Si", 0.8581, 0.3354, 0.8416], ["Si", 0.7555, 0.2172, 0.7653], ["O", 0.5372, 0.0299, 0.4763], ["O", 0.1147, 0.5831, 0.7832], ["Si", 0.5362, 0.0723, 0.5251], ["N", 0.9343, 0.4637, 0.8323], ["N", 0.0914, 0.8531, 0.6692], ["N", 0.352, 0.0025, 0.8494], ["Si", 0.8164, 0.73, 0.8375], ["Si", 0.2599, 0.7066, 0.942], ["O", 0.4323, 0.4099, 0.8916], ["O", 0.3493, 0.5785, 0.7473], ["N", 0.5819, 0.7632, 0.5389], ["N", 0.8352, 0.3813, 0.5553], ["Si", 0.0699, 0.0384, 0.7074], ["N", 0.4651, 0.3618, 0.7516], ["Si", 0.9819, 0.2242, 0.6486], ["N", 0.349, 0.2699, 0.8269], ["N", 0.8557, 0.715, 0.8862], ["O", 0.4873, 0.7761, 0.8205], ["O", 0.531, 0.6459, 0.8877], ["Si", 0.2141, 0.844, 0.705], ["O", 0.2572, 0.2317, 0.7433], ["O", 0.5776, 0.6034, 0.7489], ["Si", 0.8058, 0.7092, 0.9336], ["N", 0.255, 0.8019, 0.9027], ["O", 0.9398, 0.7221, 0.8071], ["Si", 0.169, 0.4475, 0.9079], ["Si", 0.0833, 0.1271, 0.5073], ["Si", 0.9362, 0.8998, 0.5113], ["O", 0.0389, 0.3246, 0.685], ["N", 0.1389, 0.5816, 0.5306], ["Si", 0.781, 0.3728, 0.683], ["Si", 0.4113, 0.2756, 0.5715], ["Si", 0.3337, 0.9291, 0.9016], ["O", 0.953, 0.6929, 0.7272], ["N", 0.1083, 0.4484, 0.6141], ["Si", 0.0338, 0.7117, 0.7702], ["N", 0.8086, 0.5503, 0.9508], ["O", 0.038, 0.0951, 0.6612], ["Si", 0.0734, 0.4598, 0.8146], ["Si", 0.5277, 0.7602, 0.9201], ["O", 0.6351, 0.1964, 0.7368], ["O", 0.8845, 0.7622, 0.6547], ["N", 0.3689, 0.8695, 0.445], ["N", 0.2295, 0.0011, 0.7114], ["Si", 0.8852, 0.4207, 0.9305], ["N", 0.7677, 0.6508, 0.5938], ["N", 0.8802, 0.8146, 0.9692], ["Si", 0.7014, 0.9417, 0.7878], ["N", 0.2937, 0.7714, 0.6652], ["N", 0.1762, 0.7578, 0.7473], ["O", 0.8329, 0.506, 0.6642], ["Si", 0.2862, 0.0399, 0.5736], ["N", 0.0219, 0.1434, 0.7432], ["Si", 0.9996, 0.2933, 0.7387], ["Si", 0.1714, 0.5497, 0.479], ["Si", 0.1843, 0.8132, 0.6292], ["Si", 0.4441, 0.8121, 0.558], ["Si", 0.7377, 0.5072, 0.5682], ["Si", 0.1882, 0.1606, 0.9262], ["Si", 0.8486, 0.2599, 0.5912], ["Si", 0.5389, 0.2795, 0.7126], ["O", 0.3369, 0.3763, 0.5432], ["O", 0.4952, 0.3808, 0.4645], ["O", 0.0255, 0.458, 0.9173], ["N", 0.2997, 0.4703, 0.4698], ["O", 0.3166, 0.7687, 0.5358], ["N", 0.4801, 0.2138, 0.5289], ["Si", 0.0093, 0.1024, 0.8527], ["O", 0.6668, 0.5351, 0.5253], ["Si", 0.3618, 0.243, 0.6453]]}, "structure_after_r2scan": {"lattice_angstrom": [[10.99, 0.0, 0.0], [0.0, 10.99, 0.0], [0.0, 0.0, 31.791]], "sites_fractional": [["Si", 0.9965, 0.002, 0.4297], ["Si", 0.2109, 0.1955, 0.4343], ["Si", 0.994, 0.4919, 0.4371], ["Si", 0.2673, 0.7712, 0.4301], ["Si", 0.4687, 0.9713, 0.4377], ["Si", 0.7853, 0.2887, 0.4394], ["Si", 0.4211, 0.5232, 0.4523], ["Si", 0.7987, 0.7897, 0.4402], ["Ge", 0.1192, 0.3635, 0.3921], ["Si", 0.3718, 0.1165, 0.3907], ["Ge", 0.122, 0.8751, 0.3868], ["Si", 0.3764, 0.6216, 0.388], ["Ge", 0.631, 0.3691, 0.3925], ["Si", 0.8716, 0.1363, 0.3897], ["Ge", 0.6303, 0.8763, 0.3943], ["Si", 0.8872, 0.6359, 0.3927], ["Si", 0.9983, 0.2488, 0.345], ["Ge", 0.2514, 0.0002, 0.3442], ["Si", 0.0004, 0.7487, 0.3445], ["Ge", 0.2472, 0.4956, 0.3469], ["Si", 0.4965, 0.2472, 0.3486], ["Ge", 0.7477, 0.0039, 0.347], ["Si", 0.5052, 0.75, 0.3479], ["Ge", 0.7543, 0.5081, 0.3489], ["Si", 0.1236, 0.1264, 0.3025], ["Si", 0.3764, 0.3736, 0.3025], ["Si", 0.1236, 0.6264, 0.3025], ["Si", 0.3764, 0.8736, 0.3025], ["Si", 0.6236, 0.1264, 0.3025], ["Si", 0.8764, 0.3736, 0.3025], ["Si", 0.6236, 0.6264, 0.3025], ["Si", 0.8764, 0.8736, 0.3025], ["Si", 0.9986, 0.0014, 0.2602], ["Si", 0.2514, 0.2486, 0.2602], ["Si", 0.9986, 0.5014, 0.2602], ["Si", 0.2514, 0.7486, 0.2602], ["Si", 0.4986, 0.0014, 0.2602], ["Si", 0.7514, 0.2486, 0.2602], ["Si", 0.4986, 0.5014, 0.2602], ["Si", 0.7514, 0.7486, 0.2602], ["Ge", 0.1236, 0.3736, 0.217], ["Si", 0.3764, 0.1264, 0.217], ["Ge", 0.1236, 0.8736, 0.217], ["Si", 0.3764, 0.6264, 0.217], ["Ge", 0.6236, 0.3736, 0.217], ["Si", 0.8764, 0.1264, 0.217], ["Ge", 0.6236, 0.8736, 0.217], ["Si", 0.8764, 0.6264, 0.217], ["Si", 0.9986, 0.2486, 0.1728], ["Ge", 0.2514, 0.0014, 0.1728], ["Si", 0.9986, 0.7486, 0.1728], ["Ge", 0.2514, 0.5014, 0.1728], ["Si", 0.4986, 0.2486, 0.1728], ["Ge", 0.7514, 0.0014, 0.1728], ["Si", 0.4986, 0.7486, 0.1728], ["Ge", 0.7514, 0.5014, 0.1728], ["Si", 0.1236, 0.1264, 0.1296], ["Si", 0.3764, 0.3736, 0.1296], ["Si", 0.1236, 0.6264, 0.1296], ["Si", 0.3764, 0.8736, 0.1296], ["Si", 0.6236, 0.1264, 0.1296], ["Si", 0.8764, 0.3736, 0.1296], ["Si", 0.6236, 0.6264, 0.1296], ["Si", 0.8764, 0.8736, 0.1296], ["Si", 0.9895, 0.005, 0.0862], ["Si", 0.2485, 0.254, 0.0869], ["Si", 0.9981, 0.5015, 0.0878], ["Si", 0.2439, 0.7578, 0.0874], ["Si", 0.4978, 0.0042, 0.0849], ["Si", 0.7476, 0.2506, 0.086], ["Si", 0.5, 0.495, 0.0881], ["Si", 0.7548, 0.7511, 0.0877], ["Ge", 0.1231, 0.3827, 0.0428], ["Si", 0.3736, 0.1337, 0.0428], ["Ge", 0.1183, 0.8875, 0.043], ["Si", 0.3704, 0.625, 0.0506], ["Ge", 0.6307, 0.3769, 0.0407], ["Si", 0.8702, 0.1346, 0.04], ["Ge", 0.6219, 0.8664, 0.0421], ["Si", 0.8823, 0.6301, 0.0452], ["Si", 0.0075, 0.2486, 0.0022], ["Ge", 0.2236, 0.0389, 0.997], ["Si", 0.0004, 0.7599, 0.9997], ["Ge", 0.2658, 0.5019, 0.9999], ["Si", 0.4768, 0.2786, 0.0013], ["Ge", 0.7685, 0.9337, 0.9857], ["Si", 0.5143, 0.7013, 0.0056], ["Ge", 0.7105, 0.5566, 0.0046], ["O", 0.1856, 0.0916, 0.538], ["O", 0.6343, 0.4563, 0.6059], ["N", 0.1453, 0.5402, 0.701], ["O", 0.4805, 0.2371, 0.9503], ["Si", 0.3104, 0.1219, 0.7262], ["Si", 0.8742, 0.3319, 0.5093], ["O", 0.4607, 0.5863, 0.6512], ["N", 0.9959, 0.9978, 0.821], ["O", 0.0106, 0.2713, 0.5158], ["N", 0.4141, 0.1884, 0.6903], ["N", 0.8795, 0.405, 0.4603], ["O", 0.4361, 0.7904, 0.6103], ["Si", 0.1917, 0.6099, 0.742], ["Si", 0.5305, 0.6543, 0.8401], ["N", 0.395, 0.4055, 0.9864], ["O", 0.4929, 0.6332, 0.4753], ["Si", 0.1296, 0.4334, 0.6673], ["O", 0.6585, 0.7794, 0.9426], ["O", 0.0488, 0.8329, 0.5254], ["N", 0.8143, 0.2796, 0.648], ["N", 0.7342, 0.7157, 0.478], ["O", 0.9782, 0.23, 0.6005], ["Si", 0.4512, 0.5233, 0.7685], ["N", 0.1356, 0.1453, 0.877], ["Si", 0.1104, 0.5662, 0.5865], ["O", 0.1298, 0.7232, 0.9776], ["N", 0.803, 0.3199, 0.9006], ["N", 0.9055, 0.3075, 0.9679], ["N", 0.3198, 0.1689, 0.6024], ["Si", 0.598, 0.7363, 0.7256], ["N", 0.4445, 0.5279, 0.8225], ["N", 0.241, 0.5533, 0.9426], ["O", 0.6575, 0.9178, 0.6017], ["O", 0.9571, 0.0489, 0.5224], ["O", 0.211, 0.9394, 0.6031], ["Si", 0.1554, 0.7442, 0.5427], ["Si", 0.4194, 0.7307, 0.6573], ["N", 0.951, 0.9384, 0.7314], ["N", 0.185, 0.4675, 0.8557], ["O", 0.6744, 0.6532, 0.8269], ["O", 0.9172, 0.0982, 0.904], ["O", 0.6536, 0.8479, 0.7531], ["Si", 0.612, 0.6683, 0.5026], ["Si", 0.2653, 0.1435, 0.8485], ["Si", 0.3434, 0.4319, 0.8499], ["N", 0.4202, 0.7375, 0.9634], ["O", 0.7265, 0.3002, 0.8133], ["Si", 0.8448, 0.1943, 0.9345], ["N", 0.7899, 0.0959, 0.9767], ["O", 0.4062, 0.9786, 0.5545], ["O", 0.3963, 0.1198, 0.7689], ["O", 0.9339, 0.2252, 0.8357], ["O", 0.7478, 0.8758, 0.8283], ["Si", 0.7803, 0.6528, 0.6526], ["N", 0.7729, 0.0723, 0.7768], ["N", 0.7972, 0.8946, 0.5452], ["O", 0.5583, 0.9995, 0.8138], ["O", 0.2254, 0.3201, 0.6638], ["N", 0.602, 0.3886, 0.6846], ["Si", 0.5294, 0.4553, 0.6416], ["Si", 0.3534, 0.2641, 0.7774], ["N", 0.4782, 0.9044, 0.8979], ["O", 0.278, 0.2381, 0.477], ["Si", 0.7052, 0.0162, 0.5646], ["O", 0.7632, 0.1459, 0.5777], ["Si", 0.9451, 0.8174, 0.697], ["N", 0.1314, 0.7168, 0.5958], ["O", 0.1849, 0.6994, 0.4658], ["O", 0.0567, 0.3755, 0.7765], ["Si", 0.9269, 0.0352, 0.7763], ["Si", 0.7003, 0.7961, 0.5734], ["N", 0.8229, 0.3228, 0.7343], ["Si", 0.4676, 0.9232, 0.8438], ["N", 0.2775, 0.0477, 0.9404], ["N", 0.4344, 0.3509, 0.6211], ["O", 0.679, 0.6863, 0.6871], ["N", 0.9034, 0.9008, 0.459], ["N", 0.2302, 0.3147, 0.9272], ["N", 0.0964, 0.1026, 0.4564], ["O", 0.4854, 0.7898, 0.6981], ["O", 0.7731, 0.2333, 0.488], ["Si", 0.3817, 0.3464, 0.9365], ["N", 0.1015, 0.1482, 0.9767], ["Si", 0.3641, 0.3445, 0.4972], ["Si", 0.8392, 0.3362, 0.8468], ["Si", 0.7356, 0.2255, 0.7687], ["O", 0.5281, 0.0362, 0.4791], ["O", 0.092, 0.5903, 0.7866], ["Si", 0.5236, 0.0798, 0.528], ["N", 0.9156, 0.466, 0.8384], ["N", 0.0742, 0.8603, 0.6719], ["N", 0.333, 0.0091, 0.8524], ["Si", 0.7971, 0.7383, 0.8384], ["Si", 0.2525, 0.7109, 0.9446], ["O", 0.4199, 0.4149, 0.8935], ["O", 0.3306, 0.592, 0.7532], ["N", 0.5672, 0.7705, 0.5418], ["N", 0.8203, 0.3891, 0.5579], ["Si", 0.0511, 0.0466, 0.7111], ["N", 0.4448, 0.3722, 0.7543], ["Si", 0.9639, 0.2319, 0.6517], ["N", 0.3284, 0.2777, 0.8295], ["N", 0.8464, 0.7176, 0.8864], ["O", 0.4674, 0.7838, 0.8239], ["O", 0.5222, 0.6561, 0.8909], ["Si", 0.1958, 0.8515, 0.7079], ["O", 0.2363, 0.2421, 0.7456], ["O", 0.5592, 0.613, 0.7517], ["Si", 0.7966, 0.7085, 0.9338], ["N", 0.2415, 0.8085, 0.9066], ["O", 0.9152, 0.732, 0.8068], ["Si", 0.1587, 0.4545, 0.9106], ["Si", 0.0696, 0.1344, 0.5099], ["Si", 0.9229, 0.9077, 0.5141], ["O", 0.019, 0.3313, 0.6888], ["N", 0.1222, 0.5896, 0.5334], ["Si", 0.7627, 0.3808, 0.6858], ["Si", 0.397, 0.2834, 0.5742], ["Si", 0.319, 0.9363, 0.9043], ["O", 0.9337, 0.6993, 0.7281], ["N", 0.081, 0.4597, 0.6182], ["Si", 0.0131, 0.7182, 0.7712], ["N", 0.7944, 0.5553, 0.9518], ["O", 0.0197, 0.1033, 0.665], ["Si", 0.054, 0.4672, 0.8187], ["Si", 0.518, 0.7724, 0.9222], ["O", 0.6133, 0.2067, 0.7413], ["O", 0.8664, 0.7721, 0.6565], ["N", 0.3613, 0.8741, 0.4483], ["N", 0.21, 0.009, 0.7155], ["Si", 0.8761, 0.4279, 0.9332], ["N", 0.7502, 0.658, 0.5968], ["N", 0.8755, 0.8073, 0.9701], ["Si", 0.682, 0.9502, 0.7911], ["N", 0.2773, 0.779, 0.6685], ["N", 0.1555, 0.7641, 0.7499], ["O", 0.8152, 0.5137, 0.6672], ["Si", 0.2716, 0.0469, 0.5762], ["N", 0.0025, 0.1505, 0.7474], ["Si", 0.9795, 0.3007, 0.742], ["Si", 0.1564, 0.5578, 0.4817], ["Si", 0.1687, 0.8212, 0.6322], ["Si", 0.4295, 0.8199, 0.5606], ["Si", 0.7212, 0.5147, 0.5709], ["Si", 0.1774, 0.1668, 0.9293], ["Si", 0.8329, 0.2681, 0.5942], ["Si", 0.5196, 0.2889, 0.7154], ["O", 0.3228, 0.3832, 0.5457], ["O", 0.4824, 0.3902, 0.467], ["O", 0.0157, 0.4672, 0.921], ["N", 0.2855, 0.4784, 0.4734], ["O", 0.3017, 0.7765, 0.5387], ["N", 0.4689, 0.222, 0.5322], ["Si", 0.9905, 0.1037, 0.8578], ["O", 0.6523, 0.5435, 0.5277], ["Si", 0.3435, 0.2508, 0.6476]]}, "definitions": "The barrier for holes is the channel's valence edge less the insulator's, and that for electrons is the insulator's conduction edge less the channel's. By our own rule, the glass's valence edge passes over one filled level for every 20 anions, which in oxides usually puts it 0.2 to 0.7 eV under the highest, and with nitrogen can put it further. Its conduction edge passes over up to as many empty levels that are spread over fewer than ten atoms.", "notes_on_the_results": {"why_null": "Most of this design's stacks have no gap, so charge can cross their interfaces and pin the line-up. The mean barriers are left null, as are those of each stack with no gap."}, "run_times": ["r²SCAN and HSE06 on the channel's crystal in our DFT code (8 atoms): 120 s on 16 vCPUs (Intel Xeon).", "melt, quench and vibrations of the glass with PET-MAD, 6 runs (125 atoms): 1,807 to 3,124 s each on 4 vCPUs (AMD EPYC).", "r²SCAN relaxation of the glass in our DFT code, 5 runs (125 atoms): 89 to 434 s each on 16 vCPUs (AMD EPYC).", "levels of the glass in our DFT code, once with HSE06 and twice with dielectric-dependent PBE0, 5 runs (125 atoms): 281 to 481 s each on 16 vCPUs (AMD EPYC, Intel Xeon).", "r²SCAN relaxation of the glass in our DFT code, with no result: 279 s on 16 vCPUs (AMD EPYC).", "melt and quench of the insulator on the channel with PET-MAD, 10 runs (244 atoms): 1,077 to 2,234 s each on 16 vCPUs (AMD EPYC).", "r²SCAN relaxation of the stack in our DFT code, 10 runs (244 atoms): 136 to 383 s each on 16 vCPUs (Intel Xeon)."]}